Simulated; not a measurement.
{"formula": "Fe3Si", "space_group": "P6_3/mmc", "property": "plasma frequency and Fermi velocity", "method": {"name": "r²SCAN", "program": "The DFT code and BoltzTraP2 26.3.1", "known_error": "In our tests on 28 metals, its plasma frequencies missed the measured ones by 13% in the median and were mostly too high, most of all in the magnets Fe and FeSn, at 1.7 and 2.6 times the measured."}, "notes": ["BoltzTraP2 interpolated the bands from 1120 irreducible k-points. The sums over the Fermi surface are at 300 K, without spin–orbit coupling. The plasma frequency is Drude's, unscreened. All electrons are taken to have one mean free path λ, which isn't calculated. Correlations that make electrons heavier are left out.", "These are the figures of the magnetic order that is given, and can change much with that order.", "The remaining notes are on the crystal's structure and ground state.", "r²SCAN puts the magnetic metals Cr, Fe and Co too low in energy beside many of their compounds, so one that has been made can seem unstable, most of all where that element is among its competing phases.", "r²SCAN can give a metal moments that are too large, or that the real one lacks, and can choose the wrong order."], "caution": "The crystal's structure or ground state is in some doubt; see the notes after the results.", "values": {"plasma_frequency_eV": 4.67, "rms_fermi_velocity_1e5_m_per_s": 4.18, "resistivity_times_mean_free_path_1e-16_ohm_m2": 11.5, "lowest_plasma_frequency_eV": 4.07, "highest_plasma_frequency_eV": 5.68, "resistivity_times_mean_free_path_along_best_axis_1e-16_ohm_m2": 8.23, "resistivity_times_mean_free_path_along_worst_axis_1e-16_ohm_m2": 14.4, "spin_polarisation_of_current_percent": 70}, "structure": {"cell": {"a": 5.047, "c": 4.154}, "sites": [["Fe", "6h", 0.8352, 0.6704, 0.25], ["Si", "2c", "1/3", "2/3", 0.25]], "relaxed_in": "r²SCAN", "starting_structure": "a calculated one from the Open Quantum Materials Database"}, "ground_state": {"method": "r²SCAN", "program": "dft", "energy_above_hull_meV_per_atom": 60, "magnetic_order": "ferromagnetic"}, "notes_on_the_results": {"notes": ["The plasma frequency is 4.07 eV in the ab plane and 5.68 along c, with a root mean square of 4.67.", "The resistivity times λ is 14.4 × 10⁻¹⁶ Ω m² in the ab plane and 8.23 along c, with a harmonic mean of 11.5.", "The mean plasma frequency is 4.31 eV for the majority spin and 1.79 eV for the minority spin, which add in squares. In these sums the two spins have 0.24 and 0.31 states per eV and atom, with root-mean-square velocities of 5.86 and 2.14 × 10⁵ m/s. With one relaxation time, the current's spin polarisation is 70%, in favour of the majority spin.", "The remaining notes are on the crystal's structure and ground state.", "The search of magnetic orders also led to another form, with space group Cmcm and 11.51 Å³ per atom, which is 26 meV per atom lower.", "The crystal lies 60 meV per atom above another structure of this formula, one from our own calculations in space group Pm-3n.", "Another structure of this formula, a measured one (COD 9015475) in space group Fm-3m, lies 44 meV per atom below the crystal."]}, "run_times": {"this_property": ["r²SCAN single point with band energies, 8 runs (8 atoms, 1,200 k-points, spin-polarised): from 12 s (bands at 72 k-points) to 20 s (bands at 320 k-points) on 16 vCPUs (AMD EPYC), summing to 2.2 min.", "BoltzTraP2, band interpolation and Boltzmann transport, 4 runs (8 atoms, 12 bands): from 15 s (72 irreducible k-points) to 32 s (1,120 irreducible k-points) on 4 vCPUs (AMD EPYC), summing to 83 s.", "Together these used 42 vCPU-minutes."]}}